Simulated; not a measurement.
{"material": "amorphous Sb₂₃Si₁₅Se₅₄S₈", "family": "infrared chalcogenide glasses", "design": {"base": "Se", "second": "Sb", "second_percent": 23, "third": "Si", "third_percent": 15, "fourth": "S", "fourth_percent": 8}, "nominal_atomic_percent": {"S": 8.0, "Sb": 23.0, "Se": 54.0, "Si": 15.0}, "method": "One cell of this glass, which learned potentials quenched from the melt and DFT then relaxed. One cell's values scatter about the glass's. The melts were cooled under a load, which was chosen to bring six trial glasses near their measured densities. So fast a quench leaves more disorder than a real glass has, and the composition may really crystallise or unmix. VASP then calculated the cells in r²SCAN+rVV10 at one k-point, without spin. A cell counts as relaxed if no force is over 0.15 eV/Å. A learned potential proposes how the ions follow a strain or a field, and directions in which it slides are pinned. That can leave one cell's modulus a fifth too high. The moduli are Voigt's averages, an upper bound. Neighbours are counted within 0.4 Å of the sum of their covalent radii but not across four-membered rings, and their means are over the atoms. The mean bond length averages each kind of bond's median. The formation energy is from the elements' crystals and molecules, whose runs had their own cutoff and k-meshes, with no correction. The electrons' responses are plain r²SCAN's. The spectrum is of independent electrons on a finer mesh, with the empty bands raised by HSE06's shift. Tauc's line is fitted where α is 100,000 to 400,000 per cm. The index is at 1550 nm, from that spectrum alone. The index leaves out the defects' absorption, below the Tauc gap or under 0.25 eV in r²SCAN. A nearly gapless cell's index can be a fifth from the others'.", "check_against_measurements": {"summary": "Against measurements on chalcogenide films and glasses, this method's mean error, and its root-mean-square error in a change, were: density 3% low and 4% (32 cases, and 1 with no value); Young's modulus 14% low and 20% (32 cases); index 7% high and 11% (18 cases); dielectric constant κ 4% high and 24% (8 cases, and 2 with no value); Tauc gap 22% low and 29% (27 cases). Over amorphous materials of all sorts, they were 1% high and 2% for 50 bond lengths, and 1% high and 13% for 53 coordination numbers. Between like materials the Tauc gap did no better than predicting no change. There were too few cases to judge dielectric constant κ. No formation energy or thermal conductivity was compared.", "properties": {"density": {"bar": "met", "least_change_taken_as_resolved": "10%"}, "Young's modulus": {"bar": "missed, with an error in a change of 20%, against a bar of 13% and 44% for predicting no change", "least_change_taken_as_resolved": "22%"}, "refractive index": {"bar": "missed, with an error in a change of 11%, against a bar of 3.5% and 22% for predicting no change", "least_change_taken_as_resolved": "13%"}, "mean bond length": {"bar": "missed, with an error in a change of 2.7% among films, against a bar of 2% and 22% for predicting no change", "least_change_taken_as_resolved": "4%"}, "mean coordination number": {"bar": "missed, with an error in a change of 13% (15% among films), against a bar of 10% and 69% for predicting no change", "least_change_taken_as_resolved": "17%"}}, "failed": {"Tauc gap, between like materials": "an error in a change of 29%, against a bar of 9% and 24% for predicting no change"}}, "atoms_in_the_cell": {"S": 8, "Sb": 22, "Se": 53, "Si": 15}, "density_g_per_cm3": 4.097, "youngs_modulus_gpa": 11.863, "mean_coordination": 2.571, "mean_bond_length_angstrom": 2.446, "formation_energy_ev_per_atom": -0.311, "bulk_modulus_gpa": 12.223, "shear_modulus_gpa": 4.432, "failures": [], "structure_from_the_learned_potential": {"cubic_cell_side_angstrom": 14.389, "positions_angstrom": {"S": [[10.93, 6.456, 13.927], [12.604, 7.209, 8.022], [10.392, 8.961, 6.135], [13.901, 8.643, 1.471], [6.538, 8.766, 0.309], [4.249, 10.892, 1.188], [14.226, 8.185, 10.639], [10.667, 8.508, 10.793]], "Sb": [[3.43, 13.904, 6.639], [13.902, 10.543, 3.226], [3.631, 5.3, 0.45], [11.278, 13.546, 3.215], [4.803, 0.515, 13.794], [6.877, 10.567, 11.812], [1.871, 10.565, 6.061], [6.535, 1.273, 6.407], [2.168, 6.118, 3.942], [5.882, 3.784, 9.197], [12.521, 6.49, 2.065], [8.768, 5.36, 2.858], [9.656, 4.414, 0.317], [12.08, 5.457, 11.928], [8.876, 7.485, 7.385], [1.55, 4.322, 11.52], [13.819, 3.919, 4.498], [5.379, 10.501, 7.193], [5.644, 2.05, 2.704], [1.001, 0.443, 11.794], [5.25, 6.33, 6.242], [13.102, 9.115, 13.523]], "Se": [[0.603, 4.766, 2.275], [12.189, 10.755, 8.805], [14.23, 5.169, 13.334], [11.634, 11.123, 14.167], [4.421, 5.249, 2.96], [14.188, 1.358, 3.896], [9.107, 13.686, 4.691], [7.069, 12.238, 13.818], [0.617, 1.477, 7.535], [5.337, 7.264, 8.728], [1.817, 7.367, 7.792], [3.124, 11.248, 8.277], [10.909, 3.876, 2.618], [2.83, 6.6, 11.348], [8.312, 10.066, 8.552], [8.518, 0.756, 11.837], [0.66, 10.77, 13.02], [4.048, 9.422, 5.194], [2.164, 12.757, 4.713], [6.87, 4.282, 6.774], [4.214, 1.731, 5.284], [2.818, 7.79, 0.436], [10.185, 5.461, 5.915], [9.665, 3.136, 8.956], [4.751, 2.63, 12.099], [11.509, 2.917, 12.279], [6.323, 12.649, 10.258], [9.113, 13.894, 8.051], [0.067, 12.647, 1.817], [3.5, 1.81, 1.302], [5.674, 1.225, 8.826], [9.873, 12.03, 11.317], [11.42, 10.952, 3.644], [13.155, 13.041, 6.63], [3.355, 4.088, 8.615], [4.33, 9.815, 12.026], [14.24, 4.552, 9.525], [8.131, 4.463, 11.799], [11.436, 1.879, 6.222], [12.18, 0.498, 9.833], [7.642, 10.875, 2.914], [7.125, 7.894, 5.461], [7.343, 2.247, 0.392], [5.998, 5.724, 13.914], [10.071, 7.673, 2.812], [13.209, 7.278, 4.555], [5.932, 13.857, 2.494], [5.785, 12.905, 5.996], [13.326, 14.285, 13.284], [2.809, 13.422, 12.914], [9.639, 13.667, 1.182], [1.664, 4.314, 5.722], [0.763, 12.945, 9.964]], "Si": [[13.652, 12.19, 14.115], [4.479, 9.231, 14.224], [3.321, 6.311, 9.16], [13.888, 14.121, 8.533], [12.426, 8.663, 9.583], [9.505, 2.704, 11.186], [6.386, 10.785, 1.029], [8.466, 13.472, 10.225], [13.478, 0.819, 5.956], [0.018, 6.76, 9.04], [10.964, 7.303, 4.973], [8.079, 13.124, 2.762], [6.47, 3.614, 13.211], [10.682, 1.191, 8.279], [10.137, 10.364, 9.771]]}}, "structure_relaxed_by_dft": {"cubic_cell_side_angstrom": 14.512, "positions_angstrom": {"S": [[10.729, 6.501, 14.002], [12.59, 7.122, 7.985], [10.436, 9.12, 6.114], [14.079, 8.648, 1.325], [6.757, 8.853, 0.158], [4.613, 11.109, 1.026], [14.325, 8.242, 10.473], [10.714, 8.746, 10.554]], "Sb": [[3.208, 13.542, 6.858], [14.255, 10.501, 2.955], [3.737, 5.839, 0.803], [11.553, 13.462, 3.578], [4.827, 0.378, 14.086], [7.335, 10.758, 11.904], [1.384, 10.449, 6.013], [6.501, 0.822, 6.641], [3.153, 6.709, 4.571], [5.799, 3.371, 9.227], [12.593, 6.228, 2.173], [8.68, 5.366, 2.9], [9.632, 4.431, 0.349], [12.021, 5.607, 12.071], [8.728, 8.038, 7.466], [1.368, 4.488, 11.697], [0.443, 4.061, 4.662], [4.873, 10.112, 7.385], [5.457, 1.841, 3.037], [1.001, 0.54, 12.062], [5.688, 6.226, 5.924], [13.026, 9.22, 13.647]], "Se": [[0.292, 4.788, 2.208], [12.452, 10.812, 8.578], [14.266, 5.667, 13.404], [11.631, 11.264, 14.392], [5.071, 6.84, 2.777], [14.279, 1.565, 4.007], [9.382, 13.3, 5.035], [7.689, 12.288, 13.992], [0.689, 1.675, 7.577], [5.293, 6.728, 8.526], [1.644, 6.85, 7.583], [2.456, 10.982, 8.307], [10.962, 4.004, 2.719], [2.821, 6.582, 11.112], [8.507, 10.703, 8.378], [8.701, 0.844, 12.037], [0.375, 10.885, 12.886], [3.703, 9.58, 5.11], [1.797, 12.722, 4.828], [6.943, 3.403, 6.9], [4.127, 1.176, 5.473], [2.926, 8.137, 14.407], [9.6, 5.726, 6.03], [9.887, 3.504, 9.295], [4.65, 2.466, 12.432], [11.607, 3.076, 12.598], [6.688, 12.884, 10.518], [9.338, 14.442, 8.243], [0.105, 12.739, 1.67], [3.42, 1.377, 1.545], [5.437, 0.788, 9.002], [10.334, 12.289, 11.222], [11.802, 10.868, 3.65], [13.152, 13.493, 6.821], [3.227, 3.646, 8.697], [4.75, 10.158, 11.962], [14.152, 4.519, 9.734], [8.056, 4.411, 12.063], [11.578, 2.315, 6.403], [12.443, 0.94, 10.017], [7.896, 10.894, 2.906], [6.837, 8.601, 5.674], [7.187, 2.25, 0.6], [5.886, 5.756, 13.88], [9.785, 7.703, 2.84], [12.932, 7.033, 4.622], [6.186, 13.835, 2.801], [5.461, 12.395, 6.228], [13.342, 14.434, 13.384], [2.763, 13.524, 13.089], [9.921, 13.974, 1.583], [3.03, 4.003, 4.558], [0.848, 13.35, 10.06]], "Si": [[13.647, 12.313, 14.159], [4.758, 9.482, 14.134], [3.229, 5.891, 8.979], [14.042, 0.029, 8.675], [12.526, 8.722, 9.412], [9.63, 2.833, 11.454], [6.747, 10.858, 0.954], [8.794, 13.763, 10.376], [13.554, 1.131, 6.095], [14.386, 6.664, 9.023], [10.68, 7.363, 4.952], [8.351, 13.156, 3.021], [6.355, 3.559, 13.481], [10.908, 1.623, 8.484], [10.369, 10.674, 9.588]]}}, "run_times": ["melt and quench on a learned NEP in LAMMPS, and an anneal on PET-MAD-S 1.6, 6 runs (98 to 102 atoms): 1,489 to 1,732 s each on 4 vCPUs (AMD EPYC).", "r²SCAN+rVV10 relaxation in VASP, 6 runs (98 to 102 atoms): 1,494 to 3,577 s each on 16 vCPUs (AMD EPYC).", "r²SCAN response to a field in VASP, 4 runs (98 to 102 atoms): 1,871 to 2,769 s each on 16 vCPUs (AMD EPYC).", "r²SCAN+rVV10 force constants in VASP, 4 runs (98 to 102 atoms): 557 to 1,052 s each on 16 vCPUs (AMD EPYC).", "r²SCAN+rVV10 elastic constants in VASP, 6 runs (98 to 102 atoms): 995 to 1,427 s each on 16 vCPUs (AMD EPYC).", "HSE06 levels in VASP, 4 runs (98 to 102 atoms): 200 to 344 s each on 16 vCPUs (AMD EPYC, Intel Xeon).", "r²SCAN optical spectrum in VASP, 4 runs (98 to 102 atoms): 370 to 1,138 s each on 16 vCPUs (AMD EPYC, Intel Xeon)."]}